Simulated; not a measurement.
{"formula": "YPd9Al2", "space_group": "P4/mmm", "property": "Bader charges", "method": {"name": "r²SCAN, with Bader's analysis of the density", "program": "our DFT code", "known_error": "In our tests on over 100 crystals, our DFT code's and VASP's mean charges of an element differed by 0.01 e in the median, and by about 0.3 e at most, in perchlorates, where our DFT code's match a calculation with all the electrons."}, "notes": ["Sites are numbered by element in the order of the structure's list, and are given only where an element's atoms differ by 0.05 e or more.", "A Bader charge is not an oxidation state: in a salt it's usually smaller, and in an alloy it also counts how the atoms share the space.", "Our own script averages the atoms' charges, and gives any maximum of the density on a bond between two like atoms of a non-metal or metalloid to those atoms.", "Electrons between the atoms, as in an electride, count as an atom's unless the density has a maximum there."], "values": {"mean_charges_e": {"Y": 1.73, "Pd": -0.57, "Al": 1.7}, "charges_of_unlike_sites_e": {"Pd1": -0.61, "Pd2": -0.65, "Pd3": -0.42, "Pd4": -0.59}, "mean_basin_volumes_Å3": {"Y": 13.0, "Pd": 17.4, "Al": 7.5}}, "structure": {"cell": {"a": 3.998, "c": 11.572}, "sites": [["Y", "1a", 0, 0, 0], ["Pd", "1c", 0.5, 0.5, 0], ["Pd", "2e", 0, 0.5, 0.5], ["Pd", "2h", 0.5, 0.5, 0.3402], ["Pd", "4i", 0, 0.5, 0.1837], ["Al", "2g", 0, 0, 0.342]], "relaxed_in": "r²SCAN", "starting_structure": "a calculated one from the Alexandria database"}, "ground_state": {"method": "r²SCAN", "program": "our DFT code", "energy_above_hull_meV_per_atom": 42, "magnetic_order": "none"}, "run_times": {"this_property": ["Our DFT code, r²SCAN single point with Bader charges (12 atoms, 486 k-points): 62 s on 4 vCPUs (Intel Xeon)."]}}